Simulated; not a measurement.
{"property": "XPS core-level shifts at a defect", "host": "β-Si₃N₄", "formula": "Si3N4", "space_group": "P6_3/m", "defect": "C on a site of Si next to C on a site of Si", "symbol": "C_Si–C_Si(-2)", "charge": -2, "series": ["Core-level shifts of C in β-Si₃N₄", "Core-level shifts of the host's atoms around a guest on a site of Si next to C on a site of Si in β-Si₃N₄"], "method": "Every value is calculated by DFT, and not measured, in the plane-wave PAW program VASP 6.6.1. The cell has 168 sites, on a lattice from r²SCAN in our DFT code, with one mean-value k-point, a cutoff of 410 eV and the PAW files C, N and Si_GW. The start is the lowest state of this charge in an earlier search of many sites, shapes and spins, in r²SCAN and HSE06. Its relaxation is in the meta-GGA r²SCAN, as a closed shell. That state's bonds, charges and core levels are used to choose at most three atoms, within 5.5 Å of the defect. On that structure, r²SCAN, the screened hybrid HSE06 and the GGA PBEsol give each one's binding energy as the difference of two total energies (ΔSCF), without and with a whole core hole. Its electron leaves the cell, the valence electrons relax, and the atoms and the other core electrons are held. The hole has no spin, and there is no spin–orbit coupling. Such an energy holds a constant of the PAW file, so only its shift is given, from a reference in the same supercell. Our own code aligns each cell with the perfect one by its far atoms' core levels, and takes out the potential of a charged defect's images, as Kumagai and Oba's point charges (Phys. Rev. B 89, 195205) in the crystal's calculated static permittivity. Bader charges are from critic2, with the smooth valence density summed in the whole density's basins, so they can differ from all-electron ones. The warm-ups start from neutral atoms' density, which in a charged cell draws a harmless warning from VASP's mixer (BRMIX).", "definitions": "A positive shift is to a higher binding energy. It's that between two peaks of one sample, with one Fermi level, in the limit of few defects. A defect that moves the Fermi level also moves all the peaks together, which isn't counted. A charged defect's own potential is counted, with no screening by free carriers or by a nearby defect of the other sign. The initial-state part is from the Kohn–Sham core level in the ground state, and the screening part is the rest, which is negative where the electrons screen the hole better than at the reference. The final state is the one that an SCF with a closed shell reached, and there are no satellites, widths or intensities. Few atoms lie beside a dilute defect, so a shift doesn't show that its peak could be seen. A small v is a vacancy.", "lab_check": "This method missed its lab check, whose mark was a mean miss of 25%. On 36 shifts of a host's atom with one or two known bonds changed, r²SCAN's mean miss was 0.63 eV, or 56% of the measured shifts' mean size (59% in HSE06 and 52% in PBEsol). Of the 34 that were measured at 0.3 eV or more, it gave 33 the right sign and 1 almost no shift, but it gave the smaller shift of Si–H in silicon the wrong sign. All are lines of O, C, Si, Ge or As, so no metal's line was checked, and none was measured at a lone defect in a bulk crystal. They are of the same bond at a surface, at an interface or in a film, where its strain, screening and charge differ. Our shift was too large in 13 of the 14 where our defect was charged (mostly O–H), and too small in 15 of the 22 where it was neutral. On 6 shifts between two forms of a guest, mostly in heavily doped or implanted samples, r²SCAN's mean miss was 2.55 eV (89%), with every sign right. Most of that miss is from two shifts in SiO₂ between forms of opposite charge, which it made about 2.5 times too large.", "known_error": "In our tests in r²SCAN, a cell about twice as large moved 35 shifts at 16 charged defects by a mean 0.02 eV (1.5% of their mean size) and at most 0.08, and 12 shifts at 6 neutral ones by a mean 0.04 eV (6%) and at most 0.15, at a deep defect in silicon. A cutoff of 600 eV with harder PAW files for the light elements moved 20 shifts by a mean 0.01 eV (0.7%). Like atoms' core levels in the perfect cells differ by up to 0.04 eV, and mostly by under 0.01, so a shift of under 0.1 eV means little. Searching 61 defects again, with three times the random moves, found a lower state at 7 of their 183 stable charges (4%).", "lines": [{"line": "C 1s", "atom": "C1", "which": "the defect's own C", "neighbours_in_r²SCAN": "3 N at 1.45 to 1.50 Å and 1 C at 1.54 Å", "Bader_charge_in_r²SCAN_e": 1.04, "against": "the line of C_Si(0) in the same crystal", "shift_eV": {"r²SCAN": -2.7, "HSE06": -2.78, "PBEsol": -2.6}, "agreement_between_methods": "The three methods agree on the sign. They span 0.18 eV, or 7% of their mean size.", "parts_in_r²SCAN_eV": {"initial_state": -2.73, "screening": 0.03}, "alignment_and_images_included_in_r²SCAN_eV": -0.86, "reference_sites_in_r²SCAN": [{"neighbours": "4 N at 1.52 to 1.54 Å", "Bader_charge_e": 1.2}]}, {"line": "N 1s", "atom": "N3", "which": "the N whose bonds the defect changes most, or one of several such, which is on or near a site of its own, 1.5 Å from the nearest part of the defect", "neighbours_in_r²SCAN": "2 C at 1.45 Å and 1 Si at 1.79 Å", "Bader_charge_in_r²SCAN_e": -1.46, "against": "the line of N on the same kind of site in the perfect crystal", "shift_eV": {"r²SCAN": -0.12, "HSE06": -0.12, "PBEsol": -0.11}, "shift_from_the_mean_line_of_all_its_sites_eV": {"r²SCAN": -0.02, "HSE06": -0.02, "PBEsol": -0.01}, "agreement_between_methods": "The three methods agree on the sign. They span 0.01 eV, or 9% of their mean size.", "parts_in_r²SCAN_eV": {"initial_state": 0.08, "screening": -0.2}, "alignment_and_images_included_in_r²SCAN_eV": -0.93, "reference_sites_in_r²SCAN": [{"is_this_atom's": true, "share": 0.75, "neighbours": "3 Si at 1.73 to 1.74 Å", "Bader_charge_e": -2.31, "shift_from_the_mean_eV": 0.1}, {"share": 0.25, "neighbours": "3 Si at 1.73 Å", "Bader_charge_e": -2.31, "shift_from_the_mean_eV": -0.3}]}, {"line": "N 1s", "atom": "N12", "which": "of the N at and around the defect, the one with the largest initial-state shift, which is on or near a site of its own, 2.7 Å from the nearest part of the defect", "neighbours_in_r²SCAN": "2 Si at 1.62 Å", "Bader_charge_in_r²SCAN_e": -2.22, "against": "the line of N on the same kind of site in the perfect crystal", "shift_eV": {"r²SCAN": -3.4, "HSE06": -3.43, "PBEsol": -3.25}, "shift_from_the_mean_line_of_all_its_sites_eV": {"r²SCAN": -3.3, "HSE06": -3.33, "PBEsol": -3.15}, "agreement_between_methods": "The three methods agree on the sign. They span 0.18 eV, or 5% of their mean size.", "parts_in_r²SCAN_eV": {"initial_state": -3.25, "screening": -0.15}, "alignment_and_images_included_in_r²SCAN_eV": -0.89, "reference_sites_in_r²SCAN": [{"is_this_atom's": true, "share": 0.75, "neighbours": "3 Si at 1.73 to 1.74 Å", "Bader_charge_e": -2.31, "shift_from_the_mean_eV": 0.1}, {"share": 0.25, "neighbours": "3 Si at 1.73 Å", "Bader_charge_e": -2.31, "shift_from_the_mean_eV": -0.3}]}], "structure_in_r²SCAN": {"shape": "One C lies 0.86 Å from a 4-fold site of Si, with 3 N at 1.45 to 1.50 Å and 1 C at 1.54 Å. One C lies 0.86 Å from a 4-fold site of Si, with 3 N at 1.45 to 1.50 Å and 1 C at 1.54 Å. Those two atoms are 1.54 Å apart.", "largest_force_eV_per_Å": 0.03, "triplet_above_the_closed_shell_at_this_structure_and_k_point_eV": 4.78, "nearest_and_most_shifted_atoms": {"columns": "atom, x, y and z (Å from the defect's middle), Bader charge (e), and initial-state shift (eV; C 1s, N 1s and Si 2p) from its own site in the perfect crystal, or for one of the defect's own atoms from its reference", "rows": ["C1 0.000 0.000 0.768 +1.04 -2.73", "C2 0.000 0.000 -0.767 +1.04 -2.73", "N3 0.022 1.236 0.000 -1.46 +0.08", "N4 1.224 -0.543 -1.367 -1.87 -0.15", "N5 1.225 -0.543 1.368 -1.87 -0.15", "N6 -1.279 -0.528 1.354 -1.88 -0.27", "N7 -1.280 -0.528 -1.355 -1.88 -0.27", "Si8 -2.231 -1.046 0.000 +3.06 -0.95", "Si9 1.125 -2.276 1.449 +3.08 -0.71", "Si10 1.126 -2.277 -1.446 +3.08 -0.72", "N11 0.068 1.532 3.033 -2.22 -3.24", "N12 0.052 1.532 -3.033 -2.22 -3.25", "Si13 2.832 0.156 -1.439 +3.07 -0.59", "Si14 2.834 0.157 1.446 +3.07 -0.58", "N15 0.335 -2.820 0.001 -2.32 -0.71", "Si16 -0.229 3.007 0.001 +3.06 -0.50", "Si17 0.020 0.569 4.337 +3.08 -1.84", "Si18 0.011 0.571 -4.340 +3.08 -1.84", "Si19 -0.209 3.129 2.930 +3.07 -1.76", "Si20 -0.212 3.131 -2.929 +3.07 -1.77", "N21 1.364 3.900 -2.895 -2.32 -1.04", "N22 -0.024 1.464 5.860 -2.32 -1.03"]}, "references": {"C_Si(0)": "One C lies on a 4-fold site of Si, with 4 N at 1.52 to 1.54 Å."}, "primitive_cell_Å": ["0.0000 0.0000 -2.9061", "3.8027 -6.5865 0.0000", "-7.6055 0.0000 0.0000"], "supercell_matrix": [[0, 2, 1], [0, 1, -1], [-4, -1, 0]], "nearest_image_Å": 13.2}, "run_times": ["r²SCAN relaxation in VASP, with core levels and a triplet's single point (168 atoms): 1,186 s on 16 vCPUs (AMD EPYC).", "r²SCAN relaxation of the perfect cell in VASP, with core levels and Bader charges (168 atoms): 447 s on 16 vCPUs (AMD EPYC).", "r²SCAN relaxation in VASP, with core levels, a triplet's single point and Bader charges (168 atoms): 821 s on 16 vCPUs (AMD EPYC).", "r²SCAN single point in VASP, and its Bader charges in critic2, 3 runs (168 atoms): 226 to 281 s each on 16 vCPUs (AMD EPYC).", "r²SCAN single points without a core hole and with each, in VASP, from a semilocal warm-up, 3 runs (168 atoms): 730 to 1,221 s each on 16 vCPUs (AMD EPYC).", "HSE06 single point without a core hole, in VASP, from a semilocal warm-up, 3 runs (168 atoms): 542 to 839 s each on 16 vCPUs (AMD EPYC, Intel Xeon).", "HSE06 single point with a core hole, in VASP, from a semilocal warm-up, 6 runs (168 atoms): 758 to 1,261 s each on 16 vCPUs (AMD EPYC, Intel Xeon).", "PBEsol single points without a core hole and with each, in VASP, from a semilocal warm-up, 3 runs (168 atoms): 242 to 486 s each on 16 vCPUs (AMD EPYC, Intel Xeon).", "PBEsol single point without a core hole, in VASP, from a semilocal warm-up (168 atoms): 168 s on 16 vCPUs (AMD EPYC)."]}